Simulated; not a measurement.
{"formula": "C20H28S4", "space_group": "P-1", "property": "spin–orbit splittings at the band edges", "method": {"name": "r²SCAN with spin–orbit coupling", "program": "dft", "known_error": "In our tests on 11 semiconductors with no atom heavier than tellurium, r²SCAN's split-off energies were typically 5% under the measured ones (in Carrier and Wei, arXiv:cond-mat/0403409), while its gaps are usually too narrow, and its spin splittings have had only one test against measurement (Sakano et al., arXiv:1205.3005)."}, "notes": ["The bands, and so the gap, were made self-consistent with spin–orbit coupling, with no atom moved.", "The crystal has an inversion, which with time reversal keeps every level twofold, so no band's spins are split."], "caution": "The crystal's structure or ground state is in some doubt; see the notes after the results.", "values": {"r²SCAN_gap_without_the_coupling_eV": 1.45, "r²SCAN_gap_with_the_coupling_eV": 1.45, "valence_top_at": "Γ", "conduction_bottom_at": "Γ", "valence_spin_splitting_meV": 0, "valence_spin_splitting_coefficient_α_eV_Å": 0, "conduction_spin_splitting_meV": 0, "conduction_spin_splitting_coefficient_α_eV_Å": 0}, "structure": {"cell": {"a": 5.84, "b": 6.498, "c": 13.166, "alpha": 87.13, "beta": 82.58, "gamma": 74.81}, "sites": [["C", "2i", -0.0008, 0.4618, 0.1708], ["C", "2i", 0.0909, 0.9782, 0.5292], ["C", "2i", 0.1113, 0.0882, 0.1103], ["C", "2i", 0.2017, 0.2562, 0.1591], ["C", "2i", 0.2668, 0.1748, 0.2663], ["C", "2i", 0.3397, 0.3379, 0.33], ["C", "2i", 0.3849, -0.0028, 0.655], ["C", "2i", 0.4145, 0.3009, 0.0896], ["C", "2i", 0.4522, 0.796, 0.6223], ["C", "2i", 0.4663, 0.9616, 0.2682], ["H", "2i", -0.0435, 0.0562, 0.1583], ["H", "2i", 0.0572, 0.5916, 0.2004], ["H", "2i", 0.0632, 0.4858, 0.9034], ["H", "2i", 0.0571, 0.144, 0.0351], ["H", "2i", 0.1524, 0.5639, 0.7766], ["H", "2i", 0.1046, 0.1443, 0.308], ["H", "2i", 0.1927, 0.4135, 0.3873], ["H", "2i", 0.2488, 0.9376, 0.0997], ["H", "2i", 0.3608, 0.3612, 0.0149], ["H", "2i", 0.3891, 0.4671, 0.2828], ["H", "2i", 0.4272, 0.0773, 0.8066], ["H", "2i", 0.3896, 0.827, 0.291], ["H", "2i", 0.4841, 0.421, 0.1216], ["H", "2i", 0.4387, 0.8426, 0.9237], ["S", "2i", 0.1407, 0.1709, 0.6072], ["S", "2i", 0.289, 0.7225, 0.5353]], "relaxed_in": "r²SCAN+rVV10", "starting_structure": "a measured one from the Crystallography Open Database"}, "ground_state": {"method": "r²SCAN+rVV10", "program": "dft", "energy_above_hull_meV_per_atom": 110, "magnetic_order": "none"}, "notes_on_the_results": {"notes": ["Without the coupling, neither edge is a threefold level that lies clear of the other bands, so no split-off energy is given.", "The remaining notes are on the crystal's structure and ground state.", "Its volume ends 6% smaller than in the measured structure from which it began. The calculation leaves out thermal and zero-point expansion.", "In our tests on crystals of molecules, so narrow a gap in r²SCAN+rVV10 was typically 25 to 40% narrower than HSE06's, which may itself be too narrow."]}, "run_times": {"this_property": ["r²SCAN single point, 2 runs (52 atoms): 7 s (24 k-points) and 15 s (100 k-points) on 16 vCPUs (AMD EPYC).", "r²SCAN single point with band energies, 2 runs (52 atoms, 24 k-points): 8 s (bands at 15 k-points) and 17 s (bands at 86 k-points) on 16 vCPUs (AMD EPYC).", "r²SCAN+SOC single point with band energies (52 atoms, 24 k-points, with a search for the band edges over many further k-points): 17 s on 16 vCPUs (AMD EPYC).", "Together these used 17 vCPU-minutes."]}}